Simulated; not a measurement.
{"formula": "AuCdSb", "space_group": "F-43m", "property": "plasma frequency and Fermi velocity", "method": {"name": "r²SCAN", "program": "The DFT code and BoltzTraP2 26.3.1", "known_error": "In our tests on 28 metals, its plasma frequencies missed the measured ones by 13% in the median and were mostly too high, most of all in the magnets Fe and FeSn, at 1.7 and 2.6 times the measured."}, "notes": ["BoltzTraP2 interpolated the bands from 256 irreducible k-points. The sums over the Fermi surface are at 300 K, without spin–orbit coupling. The plasma frequency is Drude's, unscreened. All electrons are taken to have one mean free path λ, which isn't calculated. Correlations that make electrons heavier are left out."], "values": {"plasma_frequency_eV": 4.77, "rms_fermi_velocity_1e5_m_per_s": 9.28, "resistivity_times_mean_free_path_1e-16_ohm_m2": 20.5}, "structure": {"cell": {"a": 6.605}, "sites": [["Au", "4a", 0, 0, 0], ["Cd", "4c", 0.25, 0.25, 0.25], ["Sb", "4d", 0.75, 0.75, 0.75]], "relaxed_in": "r²SCAN", "starting_structure": "a calculated one from the Materials Project"}, "ground_state": {"method": "r²SCAN", "program": "dft", "energy_above_hull_meV_per_atom": 8, "magnetic_order": "none"}, "notes_on_the_results": {"notes": ["On their own k-mesh, these sums have 0.24 states per eV and atom at the Fermi level."]}, "run_times": {"this_property": ["r²SCAN single point with band energies, 5 runs (3 atoms, 9×9×9 k-mesh): from 8 s (bands at 45 k-points) to 22 s (bands at 320 k-points) on 4 vCPUs (AMD EPYC), summing to 74 s.", "BoltzTraP2, band interpolation and Boltzmann transport, 3 runs (3 atoms, 3 bands): from 6 s (256 irreducible k-points) to 8 s (104 irreducible k-points) on 4 vCPUs (AMD EPYC), summing to 22 s.", "Together these used 6.4 vCPU-minutes."]}}